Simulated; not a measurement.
{"formula": "K3GdF6", "space_group": "P2_1/c", "property": "relaxed structure and ground state", "method": {"name": "r²SCAN0", "program": "dft", "in_general": "The crystal is relaxed with density functional theory in a plane-wave PAW code, using r²SCAN0, a hybrid of r²SCAN with a quarter of exact exchange, with spin. DFT starts from a learned potential's guess (PET-MAD or PET-OMat) where that lies near the starting structure, and from the starting structure too where the guess goes far. A few collinear magnetic orders are tried wherever a moment survives, and the relaxation keeps the starting symmetry unless such an order lowers it. All this is at 0 K, for perfectly ordered crystals, without zero-point energy, spin–orbit coupling, a Hubbard U or long-range dispersion forces. Here r²SCAN relaxes each crystal first and searches its magnetic orders. r²SCAN0 then relaxes it again on a coarser k-mesh, and its energy is corrected to the usual mesh by the change that r²SCAN shows between the two. In HSE06, where we tested it, that leaves an error of about 2 meV per atom in an insulator, and up to 20 in a metal. Where both functionals give a crystal no moments and a gap of over 0.15 eV, and r²SCAN shows that the coarser mesh displaces its structure, that is corrected in the same way."}, "values": {"volume_Å3_per_atom": 18.75, "density_g_per_cm3": 3.44, "formation_energy_eV_per_atom": -3.588, "band_gap_eV": 9.54, "least_direct_gap_eV": 9.54, "magnetic_order": "ferromagnetic", "net_spin_moment_μB_per_formula_unit": 7.0, "largest_atomic_spin_moment_μB": 6.87}, "structure": {"cell": {"a": 6.323, "b": 6.589, "c": 10.86, "beta": 124.02}, "sites": [["K", "2a", 0, 0, 0], ["K", "4e", 0.2205, 0.0553, 0.7418], ["Gd", "2d", 0.5, 0, 0.5], ["F", "4e", 0.165, 0.1805, 0.4471], ["F", "4e", 0.2451, 0.7305, 0.4195], ["F", "4e", 0.3992, 0.0681, 0.2733]], "relaxed_in": "r²SCAN0", "starting_structure": "a calculated one from the Materials Project", "before_relaxation": {"space_group": "P2_1/c", "cell": {"a": 6.321, "b": 6.611, "c": 10.834, "beta": 124}, "sites": [["K", "2a", 0, 0, 0], ["K", "4e", 0.2217, 0.0571, 0.7424], ["Gd", "2d", 0.5, 0, 0.5], ["F", "4e", 0.1635, 0.1791, 0.448], ["F", "4e", 0.2471, 0.7288, 0.4207], ["F", "4e", 0.3966, 0.0674, 0.2717]]}}, "notes_on_the_results": {"notes": ["Relaxed K₃GdF₆: space group P2_1/c, 20 atoms in the primitive cell, 18.75 Å³ per atom, 3.44 g/cm³", "Neighbours: K1 has 6 F (2 at 2.55, 2 at 2.64 and 2 at 2.65 Å) [KF₆ octahedron, angles 82 to 98°]. K2 has 7 F at 2.63 to 3.13 Å [1 more F at 3.52 Å]. Gd has 6 F (2 at 2.21 and 4 at 2.22 Å) [GdF₆ octahedron]. F1 has 1 Gd at 2.21 Å and 4 K (2 at 2.55 to 2.64 and 2 at 3.00 to 3.13 Å). F2 has 1 Gd at 2.22 Å and 3 K (2 at 2.64 and 1 at 2.82 Å). F3 has 1 Gd at 2.22 Å and 3 K (1 at 2.63, 1 at 2.65 and 1 at 2.67 Å). The shortest K–K distance is 3.65 Å and K–Gd 3.74 Å.", "Formation energy: −3.588 eV per atom, from bcc K (space group Im-3m), hcp Gd (space group P6_3/mmc, antiferromagnetic in the lowest state that our search found in r²SCAN0, unlike the real metal) and F₂ molecules.", "Magnetism: undecided, since r²SCAN0 can't rank its best parallel and opposed orders. The results here are for the one that is ferromagnetic, with a net moment of 7.00 μB per formula unit (μ₀M = 0.435 T). The moments within atomic spheres, whose radii are about 0.4 of each atom's shortest bond and so grow with it, are Gd 6.87 μB. r²SCAN searched the magnetic orders from eight collinear starts, and its best with opposed spins was then relaxed in r²SCAN0 too. In r²SCAN0 that lies within 0.1 meV per Gd of parallel spins, which is too little to rank them. In r²SCAN itself, the best order with opposed spins lies within 0.1 meV per Gd of parallel spins.", "r²SCAN had relaxed the crystal to 18.87 Å³ per atom.", "Band gap (r²SCAN0): 9.54 eV, direct, at Γ. Both edges belong to the majority spin. On this structure r²SCAN's gap is 6.32 eV, from Γ to the zone-boundary point k = (0.5, 0, 0), and its least direct gap within one spin is 6.42 eV. Here k is in the reciprocal axes of the conventional cell."]}, "run_times": {"this_calculation": ["r²SCAN single point, 7 runs (20 atoms, spin-polarised): from 10 s (18 k-points) to 55 s (24 k-points) on 4 vCPUs, summing to 3.5 min.", "r²SCAN single point, 12 runs (spin-polarised): from 7 s (40 atoms, 12 k-points, light settings) to 38 s (40 atoms, 48 k-points) on 16 vCPUs, summing to 3.3 min.", "r²SCAN relaxation (20 atoms, 24 k-points, spin-polarised, 5 steps): 16 s on 16 vCPUs (Intel Xeon).", "r²SCAN0 single point (20 atoms, 18 k-points, spin-polarised): 70 s on 16 vCPUs (Intel Xeon).", "r²SCAN0 single point (40 atoms, 9 k-points, spin-polarised): 39 s on 32 vCPUs (AMD EPYC).", "PBEsol+U single point, 2 runs (spin-polarised): 20 s (20 atoms, 8 k-points) and 38 s (40 atoms, 9 k-points) on 4 vCPUs (Intel Xeon).", "r²SCAN0 single point (20 atoms, 18 k-points, spin-polarised): 3.5 min on 16 vCPUs (Intel Xeon).", "r²SCAN0 single point (40 atoms, 9 k-points, spin-polarised): 3.7 min on 32 vCPUs (AMD EPYC).", "r²SCAN0 relaxation (40 atoms, 9 k-points, spin-polarised, 4 steps): 68 s on 32 vCPUs (AMD EPYC).", "r²SCAN0 relaxation (20 atoms, 18 k-points, spin-polarised, 4 steps): 2.4 min on 16 vCPUs (Intel Xeon).", "r²SCAN single point with band energies, 2 runs (20 atoms, 96 k-points, spin-polarised): 21 s (bands at 86 k-points) and 22 s (bands at 39 k-points) on 16 vCPUs (AMD EPYC).", "r²SCAN0 single point with band energies (20 atoms, 18 k-points, bands at 3 k-points, spin-polarised): 36 s on 16 vCPUs (AMD EPYC).", "Together these used 6.4 vCPU-hours."]}}